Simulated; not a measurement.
{"fragment": "CCHCHCHC", "formula": "C5H3", "face": "Ru(0001)", "about": "Part of a network of reactions for the thermal atomic layer deposition of Ru on itself. The slab was cut from the crystal at rev-vdW-DF2's lattice (a = 2.711, c = 4.276 Å), and is 6.4 Å thick, with its lowest 50% of atoms held. In rev-vdW-DF2's tests of this slab with Cl, CO and an adatom, a finer k-mesh than the energies' moved an energy of adsorption by up to 0.01 eV (0.5%), a wider cell (where the site was the same) by 0.01 eV (0.6%), and more held layers by 0.07 eV (3.3%), where the percentages are of those energies' mean size.", "method": "Plane-wave PAW DFT. rev-vdW-DF2 made the structures and vibrations, from starts that learned potentials proposed, and r²SCAN+rVV10, optB88-vdW and RPBE are single points on those structures. optB88-vdW is close kin to rev-vdW-DF2, so their agreement shows little, and RPBE has no dispersion, so it binds large fragments too weakly. A star marks what is adsorbed. Each fragment is alone in its cell on a clean face, where a film that grows is crowded and rough. Energies are electronic, with no zero-point energy unless they say so. The slab is Ru64, with its lowest 32 atoms held, in a cell of 1.02 nm² by 22.5 Å, with a dipole correction. Its k-mesh is 2×2 shifted for structures and 3×3 shifted for energies, which are extrapolated from a Gaussian smearing of 0.2 eV. Each energy had a search for lower electronic states. rev-vdW-DF2's also tested for a magnet, and the other methods have spin only where it found one. Free molecules and solids were relaxed in rev-vdW-DF2 too, in cells and meshes of their own, and each method has one cutoff for them and the slab. Atoms count as bonded within 1.22 times the sum of their covalent radii plus 0.1 Å, and hollows of different stacking aren't told apart. Wavenumbers are with the slab held still, so by the reduced mass the stretch of a bond to one of its atoms is too low, by up to about half where that atom is much the lighter.", "search": "The learned potential PET-MAD relaxed 64 starts, which were made by docking it at random sites. It then tried 32 changes to the lowest. Another learned potential relaxed 96 more starts. DFT relaxed 3 of the proposed structures.", "known_errors": ["Against 9 binding energies of H, O and small molecules on Ru, Rh and Ir, derived from measurements, the mean absolute error was 0.33 eV (29% of the mean size) in rev-vdW-DF2, 0.49 (43%) in r²SCAN+rVV10, 0.33 (29%) in optB88-vdW and 0.29 (25%) in RPBE. In rev-vdW-DF2, all of them were too strong. RPBE's error is mostly that of NH₃ and two alkanes, which it binds too weakly or not at all. In rev-vdW-DF2, 7 differences between them of over 0.2 eV (0.61 on average) were 25% off, and 100% had the right sign. So rev-vdW-DF2 missed our pass mark (0.2 eV and 25%, with differences under 50% off and 85% right in sign). Trends between faces are barely tested. No measured case had a halogen, a precursor or a large ligand, or was on Mo or a compound.", "A random 75 early fragments were searched again, about three times as hard and from another seed. In rev-vdW-DF2 that found a state over 0.1 eV lower (3% of a mean formation energy) in 6 of them, by at most 0.8 eV. The larger ones among them had had about 50 to 65 starts on PET-MAD, where later ones have 112."], "first_starts_that_became_something_else_on_PET-MAD": {"cyclo[CCCHCHCH]*": 4, "CCHCHCC* + H*": 1, "[C][CH]1[C]2[CH][CH]21*": 1}, "formation_energy_eV": {"reaction": "5 CH4(g) → CCHCHCHC* + 8.5 H2(g)", "rev-vdW-DF2": 3.79, "r²SCAN+rVV10": 4.27, "optB88-vdW": 3.95, "RPBE": 5.6, "range": "1.81 eV, 41% of their mean size (0.48 eV without RPBE)", "signs": "agree"}, "in_rev-vdW-DF2": {"bonded": "C to 3 Ru (×2); C to 1 Ru (×2)", "bonds_to_the_slab_Å": {"C1–Ru(s)": [1.99, 2.0, 2.11], "C2–Ru(s)": [2.27], "C6–Ru(s)": [2.27], "C8–Ru(s)": [1.99, 2.0, 2.11]}, "own_bonds_Å": {"C1–C2": 1.43, "C2–H3": 1.09, "C2–C4": 1.42, "C4–H5": 1.09, "C4–C6": 1.42, "C6–H7": 1.09, "C6–C8": 1.43}, "bader_charge_e": -0.97, "bader_charges_e": {"C1": -0.48, "C2": -0.08, "H3": 0.06, "C4": -0.03, "H5": 0.06, "C6": -0.08, "H7": 0.06, "C8": -0.48}, "work_function_eV": {"clean": 5.3, "with_it": 4.7}, "d_band_centre_of_the_bonded_atoms_when_clean_eV": -1.46, "largest_move_of_a_slab_atom_Å": 0.12, "wavenumbers_cm-1": "140 186 290 300 405 452 485 496 534 605 761 806 818 907 967 1108 1175 1180 1322 1386 1405 3042 3050 3062", "poses_and_their_eV_above_it_on_the_structures_mesh": [["C to 3 Ru (×2); C to 1 Ru (×2)", 0.0], ["C to 3 Ru (×2); C to 1 Ru (×2)", 0.5]], "structure_Å": "C1 0.00 0.00 1.30; C2 -0.99 -0.42 2.24; H3 -0.86 -1.35 2.80; C4 -2.10 0.41 2.58; H5 -2.85 -0.03 3.24; C6 -2.26 1.78 2.24; H7 -3.00 2.35 2.80; C8 -1.39 2.42 1.30; Ru(s) -0.02 1.60 0.11; Ru(s) 1.34 -0.81 0.08; Ru(s) -1.49 -0.83 0.06; Ru(s) -2.86 1.54 0.06; Ru(s) -1.42 3.99 0.09"}, "run_times": ["a search for a fragment's poses with the learned potential PET-MAD (72 atoms): 224 s on 16 vCPUs (AMD EPYC).", "relaxations with a learned potential, and not DFT (72 atoms): 9 s on one shared H100.", "rev-vdW-DF2 relaxation of a slab, 4 runs (64 to 72 atoms): 29 to 67 s each on 16 vCPUs (AMD EPYC).", "rev-vdW-DF2 single point on a slab, with a search for lower electronic states, 3 runs (64 to 72 atoms): 16 to 310 s each on 16 vCPUs (AMD EPYC).", "r²SCAN+rVV10 single point on a slab, with a search for lower electronic states, 2 runs (64 to 72 atoms): 123 to 130 s each on 16 vCPUs (AMD EPYC).", "optB88-vdW single point on a slab, with a search for lower electronic states, 2 runs (64 to 72 atoms): 32 to 54 s each on 16 vCPUs (AMD EPYC).", "RPBE single point on a slab, with a search for lower electronic states, 2 runs (64 to 72 atoms): 24 to 34 s each on 16 vCPUs (AMD EPYC).", "rev-vdW-DF2 force constants of an adsorbate by finite differences in the DFT code, 2 runs (72 atoms): 279 to 280 s each on 16 vCPUs (AMD EPYC)."]}